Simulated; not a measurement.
{"material": "R-3m PtTe(0001) on Pm-3m HoRh(110)", "family": "joints between two conductors", "design": {"substrate": "HoRh", "film": "PtTe", "fit": 1}, "method": "One abrupt interface between two stoichiometric slabs in vacuum, at 0 K, with the film strained to the substrate. Indices are on the axes of each space group's standard setting. Each crystal was relaxed beforehand in r²SCAN+rVV10 in VASP. The learned potential PET-MAD ranked its faces and endings, and with D3 chose the arrangement, and but for magnetic metals and some other magnets set the film's thinning and inner displacements and each slab's far face, which DFT holds as they are. r²SCAN+rVV10 in our DFT code (PAW, 480 eV, dipole correction) relaxed up to 6 Å on each side of the interface, and the same atoms of each slab alone, for up to three pairs of endings. The values are those of the pair with the highest work of separation less the cost of its two cuts, which is the potential's less what the bare slabs gain in DFT.", "check_against_measurements": {"summary": "The works were compared with published values for 30 pairs. The 6 pairs of solid elements, whose values rest on estimated surface energies, were 0.27 J/m² off (root mean square), but the 24 of a metal on a carbide, nitride or boride, mostly measured as liquid drops and then raised by 28% (the median by which the solid metals' calculated surface energies exceed their liquids' measured surface tensions), were 1.3 J/m² too high on average, and their differences hardly beat predicting none (1.15 against 1.26 J/m²). The work functions of 41 faces, nearly all of elements, were 0.31 eV off, and 0.11 eV too low on average. Works between other compounds, and the distance, are unchecked. About a fifth of the library was added after this comparison: most of its magnets, ordered alloys and semimetals, every crystal of over 24 atoms, and those with Pr, Nd or a noble gas.", "properties": {"work of separation": {"bar": "missed, with an error in a change of 1.18 J/m², against a bar of 0.45 and 1.44 for predicting no change", "least_change_taken_as_resolved": "1.45 J/m²"}, "contact potential": {"bar": "missed, with an error in a change of 0.41 eV, against a bar of 0.30 and 0.82 for predicting no change", "least_change_taken_as_resolved": "0.45 eV"}}}, "known_limit": "Where our DFT code holds a lanthanide's 4f shell in the core, it uses pslibrary's PAW files with an added f projector. That projector was set by agreement with VASP, so a repeat in VASP isn't wholly independent.", "warnings": ["The 4f electrons of Ho are held in the core, as for a trivalent atom, by pslibrary's PAW files with an added f projector that was set by agreement with VASP.", "Nothing tests how far the two crystals would react in time, or whether this interface could be grown. Other faces, endings or oxygen contents can give very different values."], "substrate": {"formula": "HoRh", "space_group": "Pm-3m", "lattice_lengths_A": [3.374, 3.374, 3.374], "face": "(110)", "cells_in_the_ending": 1, "outer_planes_before_relaxing": "HoRh, HoRh at 2.4 Å", "on_the_relaxed_bare_face": "each element's outermost atom lies at a depth of 0.0 Å for Ho and 0.3 Å for Rh", "bare_work_function_eV": 3.77}, "film": {"formula": "PtTe", "space_group": "R-3m", "lattice_lengths_A": [3.96, 3.96, 20.328], "face": "(0001)", "cells_in_the_ending": 1, "outer_planes_before_relaxing": "Te, Pt at 1.2 Å, Pt at 2.7 Å", "on_the_relaxed_bare_face": "each element's outermost atom lies at a depth of 0.0 Å for Te and 1.3 Å for Pt", "note": "The lattice lengths are the unstrained crystal's, and the bare levels the strained film's.", "bare_work_function_eV": 4.67}, "fit": "5 cells of PtTe(0001) on 4 of HoRh(110), with [10-10] along [001], in 64.4 Å² and 80 atoms; the film is strained by −1.6% and −3.6% in the plane and +3.8% along its normal", "values": {"work_of_separation_J_per_m2": 1.94, "shortest_distance_across_A": 2.59, "contact_potential_eV": 0.89}, "standard_errors": {}, "definitions": {"work_of_separation_J_per_m2": "The energy to part the interface into two relaxed slabs, with the film still strained.", "shortest_distance_across_A": "The shortest distance between an atom of the substrate and one of the film.", "contact_potential_eV": "The film's work function less the substrate's, on the bare faces that join."}, "search": ["the learned potential PET-MAD, with D3's dispersion, relaxed 32 placings, and has a work of separation of 2.07 J/m² for this one", "HoRh ends, before relaxing and in one cell of its face, in HoRh, HoRh at 2.4 Å", "PtTe ends, before relaxing and in one cell of its face, in Te, Pt at 1.2 Å, Pt at 2.7 Å", "the potential has no spin, and was given Y in place of Ho"], "other_endings": [], "bonding": "shortest distance across 2.59 Å (Te–Rh, the film's atom first); contacts within 1.17 times their covalent radii and 0.7 Å of both atoms' shortest: Te–Rh 6.2 per nm² at 2.59–2.89 Å, Te–Ho 9.3 per nm² at 3.01–3.14 Å, Pt–Ho 1.6 per nm² at 3.56 Å", "structure": {"cell_A": [[-6.748, 0.0, 0.0], [-3.374, -9.544, 0.0], [0.0, 0.0, 38.4]], "symbols": "Ho Rh Ho Rh Ho Rh Ho Rh Ho Rh Ho Rh Ho Rh Ho Rh Ho Rh Ho Rh Ho Rh Ho Rh Ho Rh Ho Rh Ho Rh Ho Rh Ho Rh Ho Rh Ho Rh Ho Rh Te Pt Pt Te Te Pt Pt Te Te Pt Pt Te Te Pt Pt Te Te Pt Pt Te Te Pt Pt Te Te Pt Pt Te Te Pt Pt Te Te Pt Pt Te Te Pt Pt Te", "substrate_atoms": 40, "positions_from_the_learned_potential_A": [[-6.75, -4.77, 7.53], [-5.06, -2.39, 7.8], [-6.75, -2.39, 10.02], [-5.06, -4.77, 9.94], [-6.75, -4.77, 12.44], [-5.06, -2.39, 12.44], [-6.76, -2.37, 14.84], [-5.06, -4.74, 14.9], [-6.75, -4.7, 17.34], [-5.05, -2.39, 17.08], [-3.37, -4.77, 7.53], [-1.68, -2.39, 7.8], [-3.37, -2.39, 10.02], [-8.44, -4.77, 9.94], [-3.37, -4.77, 12.44], [-1.69, -2.39, 12.44], [-3.36, -2.4, 14.83], [-8.44, -4.8, 14.9], [-3.38, -4.83, 17.34], [-1.7, -2.37, 17.12], [-3.37, -0.0, 7.53], [-5.06, -7.17, 7.8], [-6.75, -7.16, 10.02], [-1.69, -0.0, 9.94], [-3.37, 0.0, 12.44], [-5.06, -7.16, 12.44], [-6.73, -7.15, 14.83], [-5.06, -9.54, 14.93], [-3.39, -0.01, 17.28], [-5.08, -7.17, 17.12], [-6.75, -0.0, 7.53], [-8.43, -7.17, 7.8], [-3.37, -7.16, 10.02], [-5.06, -0.0, 9.94], [0.0, 0.0, 12.44], [-8.44, -7.16, 12.44], [-3.39, -7.17, 14.84], [-8.45, -9.54, 14.89], [-10.12, -9.54, 17.42], [-8.42, -7.16, 17.08], [-6.48, -3.78, 30.87], [-5.33, -1.87, 29.55], [-4.18, -3.78, 28.02], [-3.04, -1.87, 26.69], [-5.27, -1.89, 23.92], [-4.16, -3.82, 22.57], [-6.35, -3.81, 21.03], [-5.16, -1.94, 19.66], [-3.1, -5.69, 30.87], [-1.95, -3.78, 29.55], [-7.56, -5.69, 28.02], [-6.41, -3.78, 26.69], [-1.92, -3.75, 23.91], [-7.53, -5.67, 22.57], [-2.97, -5.67, 21.03], [-1.81, -3.65, 19.68], [-9.85, -9.51, 30.87], [-8.7, -7.6, 29.55], [-7.56, -9.51, 28.02], [-6.41, -7.6, 26.69], [-8.64, -7.59, 23.92], [-7.51, -9.52, 22.59], [-9.68, -9.52, 21.0], [-8.53, -7.55, 19.67], [-6.48, -7.6, 30.87], [-5.33, -5.69, 29.55], [-4.18, -7.6, 28.02], [-3.04, -5.69, 26.69], [-5.29, -5.72, 23.91], [-4.09, -7.61, 22.56], [-6.38, -7.6, 21.15], [-5.19, -5.83, 19.69], [-3.1, -1.87, 30.87], [-5.33, -9.51, 29.55], [-0.81, -1.87, 28.02], [-9.78, -9.51, 26.69], [-5.25, -9.51, 23.91], [-0.72, -1.88, 22.56], [-3.0, -1.88, 21.14], [-5.23, -9.51, 19.87]], "relaxed_positions_A": [[-6.75, -4.77, 7.53], [-5.06, -2.39, 7.8], [-6.75, -2.39, 10.02], [-5.06, -4.77, 9.94], [-6.75, -4.77, 12.44], [-5.06, -2.39, 12.44], [-6.76, -2.36, 14.81], [-5.06, -4.74, 14.86], [-6.75, -4.69, 17.25], [-5.03, -2.39, 17.02], [-3.37, -4.77, 7.53], [-1.68, -2.39, 7.8], [-3.37, -2.39, 10.02], [-8.44, -4.77, 9.94], [-3.37, -4.77, 12.44], [-1.69, -2.39, 12.44], [-3.36, -2.4, 14.79], [-8.44, -4.8, 14.85], [-3.38, -4.84, 17.27], [-1.71, -2.32, 17.06], [-3.37, -0.0, 7.53], [-5.06, -7.17, 7.8], [-6.75, -7.16, 10.02], [-1.69, -0.0, 9.94], [-3.37, 0.0, 12.44], [-5.06, -7.16, 12.44], [-6.73, -7.14, 14.79], [-5.06, -9.54, 14.87], [-3.38, 0.0, 17.21], [-5.08, -7.21, 17.06], [-6.75, -0.0, 7.53], [-8.43, -7.17, 7.8], [-3.37, -7.16, 10.02], [-5.06, -0.0, 9.94], [0.0, 0.0, 12.44], [-8.44, -7.16, 12.44], [-3.38, -7.18, 14.81], [-8.44, -9.54, 14.83], [-10.12, -9.54, 17.36], [-8.41, -7.15, 17.03], [-6.54, -3.8, 30.85], [-5.39, -1.89, 29.53], [-4.25, -3.8, 28.01], [-3.1, -1.89, 26.68], [-5.27, -1.9, 23.84], [-4.16, -3.83, 22.52], [-6.35, -3.83, 20.95], [-5.16, -1.96, 19.58], [-3.17, -5.71, 30.85], [-2.02, -3.8, 29.53], [-7.62, -5.71, 28.01], [-6.48, -3.8, 26.68], [-1.92, -3.75, 23.82], [-7.54, -5.65, 22.53], [-2.98, -5.66, 20.94], [-1.81, -3.64, 19.6], [-9.92, -9.53, 30.85], [-8.77, -7.62, 29.53], [-7.62, -9.53, 28.01], [-6.48, -7.62, 26.68], [-8.64, -7.59, 23.85], [-7.52, -9.52, 22.54], [-9.68, -9.52, 20.89], [-8.53, -7.54, 19.59], [-6.54, -7.62, 30.85], [-5.39, -5.71, 29.53], [-4.25, -7.62, 28.01], [-3.1, -5.71, 26.68], [-5.3, -5.73, 23.82], [-4.09, -7.61, 22.49], [-6.4, -7.6, 21.08], [-5.19, -5.85, 19.61], [-3.17, -1.89, 30.85], [-5.39, -9.53, 29.53], [-0.88, -1.89, 28.01], [-9.85, -9.53, 26.68], [-5.24, -9.51, 23.81], [-0.72, -1.88, 22.49], [-3.02, -1.89, 21.08], [-5.24, -9.51, 19.81]], "largest_force_eV_per_A": 0.034}, "run_times": ["structure search with the learned potential PET-MAD and D3 (80 atoms): 89 s on 16 vCPUs (AMD EPYC).", "r²SCAN+rVV10 relaxation of a slab in our DFT code, 3 runs (40 to 80 atoms): 40 to 229 s each on 16 vCPUs (AMD EPYC).", "r²SCAN+rVV10 single point of a slab in our DFT code, 3 runs (40 to 80 atoms): 35 to 302 s each on 16 vCPUs (AMD EPYC)."]}